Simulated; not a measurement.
{"material": "V₂H on 4H-SiC(000-1)", "family": "contacts to silicon carbide", "design": {"semiconductor": "4H-SiC", "face": "(000-1)", "contact": "V2H"}, "name": "V₂H on 4H-SiC(000-1)", "semiconductor": "4H-SiC", "semiconductor_face": "(000-1)", "contact": "V2H", "contact_structure": "relaxed from COD 2300580", "contact_space_group": "C2/m", "spin": "none, so any magnetic order is left out", "terminating_element": null, "segregated_element": null, "method": "Periodic cells of alternating semiconductor and contact, each with two interfaces and its own orientation of the contact, which takes the strain. The learned potential PET-MAD chose each cell's endings and arrangement. Our DFT code then relaxed all but the semiconductor's middle in r²SCAN (PAW, 480 eV). A barrier joins r²SCAN's Fermi level to the bulk's HSE06 band edges through the electrostatic potential in that middle, with spin–orbit coupling in the valence edge. It is the named face's, and the interface energy is the mean of that face's and the opposite one's. The interface energy is against the bulk semiconductor and the strained contact, whose strain energy is the learned potential's, at the chemical potentials given, which are in the middle of any range that is left free, and against the pure element for any added atoms. That with no reservoir has each cell at the potentials that favour it least, of those that the two crystals allow. A relaxation has settled once its forces are under 0.12 eV/Å and the next step promises under 0.03 eV, or once they are under 0.35 eV/Å and two steps have gained under 0.03 eV.", "check_against_measurements": {"summary": "This method failed its comparison with measurements on such contacts. Against 8 published barriers of cleanly laid or reacted contacts on bare 6H-SiC, it was 0.39 eV off (root mean square), and 0.18 eV too high on average. Seven more, on oxygen-covered 3C-SiC, were 0.71 eV too low. Over all 15, the difference between two contacts was 0.51 eV off, which is worse than the 0.41 eV of predicting none, and had the right sign in only 12 of 23 pairs that differ by 0.2 eV or more. Most compounds, and interface energies, are unchecked. The calculated gaps are 0.11 to 0.14 eV under the measured ones in Hara's thesis (Kyoto University). So these values are this method's, and aren't known to be a real contact's.", "properties": {}}, "notes": ["on this polar face the barrier is rough, as the potential's slope in the semiconductor's middle is followed in a straight line to the face", "every interface is clean and at 0 K; the search lets the outer 3 to 4 Å of each crystal mix, which for a reactive metal can take up most or all of the contact, as that may be only 11 Å thick", "the search is short and can miss the lowest arrangement, and the barriers have no image lowering or band bending", "the k-mesh is shifted to leave out the zone's centre, so states at a band's very edge aren't sampled; a negative barrier means that the Fermi level lies in the band, and its size is rough", "VASP supplied the band edges' small steps from the k-mesh to the true extrema, and the spin–orbit shift", "the search could add or remove outer atoms, so the element that meets the contact needn't be the one that usually ends this face"], "caution": "Some of these results are doubtful; see the notes after them.", "electron_barrier_eV": 1.08, "hole_barrier_eV": 2.06, "hse06_band_gap_eV": 3.14, "interface_energy_J_per_m2": 1.44, "interface_energy_with_no_reservoir_J_per_m2": 1.74, "values_are": "means over the cells", "cells_without_a_result": 0, "barrier_standard_error_eV": 0.14, "barrier_standard_error_is": "from the 0.27 eV by which such a contact's cells usually scatter", "chemical_potentials_against_the_elements_eV": {"Si": -0.36, "C": -0.36, "V": -0.13, "H": -0.27}, "cells": [{"contact_face": "(111)", "contact_strains_percent": [3.0, -3.6], "area_angstrom2": 41.0, "formula": "C40H18Si45V41", "electron_barrier_eV": 1.14, "hole_barrier_eV": 1.99, "interface_energy_J_per_m2": 1.27, "rough_electron_barrier_at_the_opposite_face_eV": 0.82, "k_mesh": [6, 4, 1], "largest_force_eV_per_angstrom": 0.065, "relaxation_settled": true, "thickest_mixed_layer_angstrom": 0.0, "contact_atoms": 59, "contact_atoms_over_3.6_angstrom_from_the_semiconductors": 44, "structure_from_the_learned_potential": {"lattice_angstrom": [[4.614, 2.664, 0.0], [-6.152, 5.327, 0.0], [-4.902, 1.406, 36.518]], "species": ["H", "V", "V", "V", "V", "V", "V", "H", "H", "H", "H", "V", "V", "V", "V", "V", "Si", "Si", "Si", "Si", "Si", "C", "C", "C", "C", "C", "Si", "Si", "Si", "Si", "Si", "C", "C", "C", "C", "C", "Si", "Si", "Si", "Si", "Si", "C", "C", "C", "C", "C", "Si", "Si", "Si", "Si", "Si", "C", "C", "C", "C", "C", "Si", "Si", "Si", "Si", "Si", "C", "C", "C", "C", "C", "Si", "Si", "Si", "Si", "Si", "C", "C", "C", "C", "C", "Si", "Si", "Si", "Si", "Si", "C", "C", "C", "C", "C", "Si", "Si", "Si", "Si", "Si", "C", "C", "C", "C", "C", "Si", "Si", "Si", "Si", "Si", "V", "V", "V", "V", "V", "V", "H", "V", "V", "V", "V", "V", "V", "H", "H", "H", "V", "V", "V", "H", "H", "H", "V", "V", "V", "V", "V", "V", "H", "H", "H", "V", "V", "V", "V", "V", "V", "H", "H", "H", "V", "V", "V"], "cartesian_positions_angstrom": [[-4.203, 4.119, -16.867], [-4.196, 4.327, -14.332], [1.266, 3.07, -14.334], [-2.092, 2.647, -14.34], [-0.105, 0.822, -14.273], [-0.908, 4.767, -14.225], [-3.092, 6.535, -14.205], [-1.317, 6.601, -14.028], [1.54, 4.344, -12.943], [-0.04, 1.674, -12.664], [-4.529, 4.492, -12.565], [-0.093, 3.464, -12.253], [-2.981, 3.627, -12.238], [1.579, 0.949, -12.225], [2.997, 3.473, -12.225], [-1.489, 6.29, -12.197], [0.003, 5.322, -10.376], [-3.058, 5.343, -10.371], [4.611, 2.67, -10.361], [-1.55, 2.666, -10.356], [1.528, 2.665, -10.352], [-3.081, 3.559, -9.766], [-0.005, 3.552, -9.759], [3.07, 3.555, -9.761], [-4.613, 6.215, -9.764], [-1.528, 6.224, -9.759], [-3.078, 3.558, -7.87], [-0.003, 3.553, -7.866], [3.075, 3.554, -7.866], [-1.532, 6.218, -7.867], [-4.611, 6.218, -7.868], [0.001, 1.777, -7.262], [1.536, 4.444, -7.268], [-1.539, 4.441, -7.262], [-3.073, 7.104, -7.265], [-4.613, 4.445, -7.258], [0.002, 1.778, -5.35], [-4.613, 4.443, -5.349], [-3.073, 7.106, -5.353], [1.538, 4.441, -5.355], [-1.54, 4.44, -5.351], [1.541, 0.892, -4.73], [-3.077, 3.551, -4.73], [-1.537, 6.216, -4.73], [3.076, 3.555, -4.731], [0.0, 3.554, -4.73], [1.538, 0.888, -2.832], [-3.076, 3.552, -2.832], [-1.538, 6.215, -2.832], [3.076, 3.552, -2.832], [0.0, 3.552, -2.832], [-3.076, 5.327, -2.209], [-1.538, 2.664, -2.209], [0.0, 5.327, -2.209], [0.0, 0.0, -2.209], [1.538, 2.664, -2.209], [-3.076, 5.327, -0.315], [-1.538, 2.664, -0.315], [0.0, 5.327, -0.315], [0.0, 0.0, -0.315], [1.538, 2.664, -0.315], [1.538, 0.888, 0.315], [-3.076, 3.552, 0.315], [-1.538, 6.215, 0.315], [3.076, 3.552, 0.315], [0.0, 3.552, 0.315], [1.538, 0.888, 2.203], [-3.076, 3.552, 2.203], [-1.538, 6.215, 2.203], [3.076, 3.552, 2.203], [0.0, 3.552, 2.203], [0.0, 1.776, 2.826], [-4.614, 4.44, 2.826], [-3.076, 7.103, 2.826], [1.538, 4.44, 2.826], [-1.538, 4.44, 2.826], [0.005, 1.776, 4.707], [-4.621, 4.437, 4.723], [-3.07, 7.105, 4.715], [1.54, 4.435, 4.709], [-1.542, 4.443, 4.726], [1.544, 0.892, 5.346], [-3.084, 3.541, 5.353], [-1.548, 6.219, 5.397], [3.085, 3.554, 5.341], [0.002, 3.548, 5.346], [3.099, 3.564, 7.212], [0.003, 3.538, 7.217], [1.557, 0.904, 7.219], [-3.099, 3.519, 7.228], [-1.558, 6.217, 7.309], [1.575, 2.696, 7.845], [-1.539, 2.662, 7.85], [-0.032, 5.285, 7.872], [-3.117, 5.278, 7.879], [0.03, 0.056, 7.883], [-3.372, 4.945, 9.733], [1.751, 2.861, 9.73], [-1.547, 2.657, 9.733], [0.26, 0.42, 9.746], [-0.2, 5.101, 9.746], [0.091, 2.848, 11.487], [1.441, 5.074, 11.508], [-4.123, 6.43, 11.516], [-0.508, 6.863, 11.523], [-1.843, 4.633, 11.514], [3.373, 3.294, 11.549], [-2.305, 6.599, 11.826], [1.857, 3.094, 13.646], [-1.67, 2.627, 13.647], [-3.693, 4.393, 13.665], [-0.144, 4.856, 13.665], [-2.228, 6.627, 13.634], [0.379, 0.851, 13.657], [-1.924, 4.645, 13.372], [-4.008, 6.453, 13.92], [0.084, 2.905, 13.951], [-4.134, 6.385, 15.811], [-0.065, 2.854, 15.807], [-2.09, 4.626, 15.843], [1.715, 3.095, 15.958], [-0.313, 4.804, 15.515], [-2.36, 6.577, 15.472], [3.514, 3.296, 15.747], [1.45, 5.089, 15.823], [-0.607, 6.843, 15.801], [-2.531, 6.611, 17.945], [1.572, 3.048, 17.864], [-0.492, 4.856, 17.978], [3.314, 3.364, 18.256], [1.295, 5.076, 17.993], [-0.762, 6.87, 18.164], [0.47, 0.844, 17.871], [-1.541, 2.637, 17.922], [-3.591, 4.412, 17.922], [-0.87, 6.872, 20.092], [3.286, 3.306, 20.107], [1.13, 5.076, 20.122], [0.389, 0.916, 20.452], [-1.716, 2.551, 19.762], [-3.731, 4.5, 20.276], [-4.014, 6.417, 20.036], [-0.018, 2.861, 20.138], [-1.948, 4.647, 20.111]]}, "structure_relaxed_in_r2scan": {"lattice_angstrom": [[4.614, 2.664, 0.0], [-6.152, 5.327, 0.0], [-4.874, 1.431, 36.413]], "species": ["H", "V", "V", "V", "V", "V", "V", "H", "H", "H", "H", "V", "V", "V", "V", "V", "Si", "Si", "Si", "Si", "Si", "C", "C", "C", "C", "C", "Si", "Si", "Si", "Si", "Si", "C", "C", "C", "C", "C", "Si", "Si", "Si", "Si", "Si", "C", "C", "C", "C", "C", "Si", "Si", "Si", "Si", "Si", "C", "C", "C", "C", "C", "Si", "Si", "Si", "Si", "Si", "C", "C", "C", "C", "C", "Si", "Si", "Si", "Si", "Si", "C", "C", "C", "C", "C", "Si", "Si", "Si", "Si", "Si", "C", "C", "C", "C", "C", "Si", "Si", "Si", "Si", "Si", "C", "C", "C", "C", "C", "Si", "Si", "Si", "Si", "Si", "V", "V", "V", "V", "V", "V", "H", "V", "V", "V", "V", "V", "V", "H", "H", "H", "V", "V", "V", "H", "H", "H", "V", "V", "V", "V", "V", "V", "H", "H", "H", "V", "V", "V", "V", "V", "V", "H", "H", "H", "V", "V", "V"], "cartesian_positions_angstrom": [[-4.182, 4.076, -16.772], [-4.166, 4.301, -14.344], [1.254, 3.057, -14.296], [-2.061, 2.609, -14.334], [-0.078, 0.806, -14.254], [-0.906, 4.744, -14.243], [-3.082, 6.518, -14.206], [-1.306, 6.589, -14.068], [1.546, 4.369, -12.948], [-0.046, 1.693, -12.66], [-4.539, 4.49, -12.57], [-0.095, 3.486, -12.252], [-3.006, 3.59, -12.258], [1.573, 0.948, -12.212], [2.98, 3.459, -12.225], [-1.504, 6.304, -12.213], [0.006, 5.311, -10.399], [-3.054, 5.336, -10.384], [4.61, 2.663, -10.366], [-1.551, 2.666, -10.378], [1.531, 2.668, -10.37], [-3.082, 3.555, -9.749], [-0.004, 3.546, -9.741], [3.074, 3.555, -9.749], [-4.613, 6.212, -9.755], [-1.524, 6.214, -9.751], [-3.077, 3.553, -7.87], [-0.001, 3.551, -7.866], [3.076, 3.551, -7.868], [-1.533, 6.214, -7.871], [-4.613, 6.214, -7.873], [0.0, 1.774, -7.25], [1.538, 4.44, -7.249], [-1.538, 4.44, -7.248], [-3.074, 7.101, -7.253], [-4.613, 4.44, -7.247], [0.0, 1.774, -5.353], [-4.614, 4.439, -5.352], [-3.076, 7.103, -5.354], [1.538, 4.44, -5.352], [-1.538, 4.44, -5.352], [1.538, 0.887, -4.722], [-3.075, 3.553, -4.721], [-1.539, 6.216, -4.722], [3.075, 3.551, -4.722], [0.0, 3.55, -4.723], [1.538, 0.888, -2.832], [-3.076, 3.552, -2.832], [-1.538, 6.215, -2.832], [3.076, 3.552, -2.832], [0.0, 3.552, -2.832], [-3.076, 5.327, -2.209], [-1.538, 2.664, -2.209], [0.0, 5.327, -2.209], [0.0, 0.0, -2.209], [1.538, 2.664, -2.209], [-3.076, 5.327, -0.315], [-1.538, 2.664, -0.315], [0.0, 5.327, -0.315], [0.0, 0.0, -0.315], [1.538, 2.664, -0.315], [1.538, 0.888, 0.315], [-3.076, 3.552, 0.315], [-1.538, 6.215, 0.315], [3.076, 3.552, 0.315], [0.0, 3.552, 0.315], [1.538, 0.888, 2.203], [-3.076, 3.552, 2.203], [-1.538, 6.215, 2.203], [3.076, 3.552, 2.203], [0.0, 3.552, 2.203], [0.0, 1.776, 2.826], [-4.614, 4.44, 2.826], [-3.076, 7.103, 2.826], [1.538, 4.44, 2.826], [-1.538, 4.44, 2.826], [0.004, 1.775, 4.711], [-4.622, 4.438, 4.732], [-3.07, 7.102, 4.722], [1.539, 4.435, 4.715], [-1.543, 4.44, 4.733], [1.543, 0.894, 5.343], [-3.086, 3.54, 5.348], [-1.548, 6.217, 5.392], [3.085, 3.553, 5.332], [0.002, 3.545, 5.336], [3.098, 3.569, 7.213], [0.004, 3.538, 7.218], [1.556, 0.903, 7.228], [-3.098, 3.522, 7.233], [-1.557, 6.212, 7.316], [1.577, 2.696, 7.833], [-1.538, 2.665, 7.836], [-0.03, 5.281, 7.862], [-3.119, 5.277, 7.88], [0.026, 0.055, 7.872], [-3.358, 4.937, 9.742], [1.742, 2.867, 9.715], [-1.536, 2.668, 9.728], [0.234, 0.412, 9.736], [-0.217, 5.102, 9.74], [0.091, 2.92, 11.47], [1.431, 5.12, 11.484], [-4.127, 6.475, 11.484], [-0.529, 6.879, 11.499], [-1.844, 4.663, 11.52], [3.348, 3.359, 11.514], [-2.312, 6.591, 11.814], [1.858, 3.13, 13.649], [-1.696, 2.663, 13.647], [-3.747, 4.43, 13.646], [-0.153, 4.879, 13.658], [-2.246, 6.679, 13.637], [0.36, 0.903, 13.637], [-1.958, 4.704, 13.536], [-4.023, 6.481, 13.85], [0.078, 2.9, 13.854], [-4.15, 6.423, 15.771], [-0.053, 2.888, 15.769], [-2.102, 4.657, 15.764], [1.721, 3.122, 15.898], [-0.32, 4.87, 15.604], [-2.374, 6.649, 15.554], [3.504, 3.343, 15.768], [1.451, 5.126, 15.763], [-0.609, 6.88, 15.758], [-2.489, 6.636, 17.874], [1.575, 3.099, 17.855], [-0.465, 4.886, 17.892], [3.362, 3.33, 17.787], [1.308, 5.117, 18.058], [-0.725, 6.884, 18.036], [0.529, 0.888, 17.874], [-1.529, 2.68, 17.884], [-3.564, 4.439, 17.869], [-0.82, 6.892, 20.006], [3.332, 3.323, 19.993], [1.153, 5.109, 20.047], [0.458, 0.899, 20.211], [-1.693, 2.591, 19.791], [-3.676, 4.453, 20.187], [-3.93, 6.425, 19.962], [0.021, 2.886, 20.052], [-1.907, 4.678, 20.022]]}}, {"contact_face": "(111)", "contact_strains_percent": [4.5, -0.2], "area_angstrom2": 57.4, "formula": "C55H28Si56V57", "electron_barrier_eV": 1.0, "hole_barrier_eV": 2.14, "interface_energy_J_per_m2": 1.4, "rough_electron_barrier_at_the_opposite_face_eV": 1.75, "k_mesh": [6, 4, 1], "largest_force_eV_per_angstrom": 0.062, "relaxation_settled": true, "thickest_mixed_layer_angstrom": 2.3, "contact_atoms": 85, "contact_atoms_over_3.6_angstrom_from_the_semiconductors": 47, "structure_from_the_learned_potential": {"lattice_angstrom": [[4.614, 2.664, 0.0], [-7.689, 7.991, 0.0], [4.783, -1.803, 34.807]], "species": ["H", "H", "H", "V", "H", "V", "H", "V", "V", "V", "V", "V", "V", "H", "C", "C", "V", "V", "H", "H", "C", "V", "V", "V", "V", "V", "V", "C", "C", "C", "V", "Si", "Si", "Si", "Si", "Si", "Si", "C", "C", "C", "C", "C", "C", "C", "Si", "Si", "Si", "Si", "Si", "Si", "Si", "Si", "C", "C", "C", "C", "C", "C", "C", "Si", "Si", "Si", "Si", "Si", "Si", "Si", "C", "C", "C", "C", "C", "C", "C", "Si", "Si", "Si", "Si", "Si", "Si", "Si", "C", "C", "C", "C", "C", "C", "C", "Si", "Si", "Si", "Si", "Si", "Si", "Si", "C", "C", "C", "C", "C", "C", "C", "Si", "Si", "Si", "Si", "Si", "Si", "Si", "C", "C", "C", "C", "C", "C", "C", "Si", "Si", "Si", "Si", "Si", "Si", "Si", "C", "C", "C", "C", "C", "C", "C", "Si", "Si", "Si", "Si", "Si", "Si", "Si", "V", "V", "V", "V", "V", "V", "V", "V", "H", "H", "H", "H", "V", "V", "V", "V", "V", "V", "V", "H", "H", "H", "H", "V", "V", "V", "V", "V", "H", "H", "H", "H", "V", "V", "V", "V", "V", "V", "V", "V", "H", "H", "H", "H", "V", "V", "V", "V", "V", "V", "V", "V", "H", "H", "H", "H", "V", "V", "V", "V"], "cartesian_positions_angstrom": [[-1.16, 6.375, -15.621], [0.664, 1.216, -15.382], [0.109, 6.351, -14.341], [-4.729, 7.182, -13.136], [-0.559, 7.98, -13.069], [1.108, 1.546, -12.991], [-4.136, 8.884, -13.132], [-2.435, 8.207, -12.968], [3.412, 2.792, -12.803], [-1.081, 3.007, -12.858], [1.237, 4.335, -12.866], [-2.785, 4.974, -12.871], [-0.57, 6.103, -12.775], [-3.436, 6.472, -12.022], [0.424, 2.992, -11.611], [2.698, 4.389, -11.574], [-6.655, 7.81, -11.566], [-0.235, 8.215, -11.153], [3.732, 2.333, -10.99], [-2.338, 4.834, -10.885], [-2.202, 8.511, -10.982], [-4.199, 8.482, -10.579], [-2.321, 6.566, -10.453], [1.567, 5.892, -10.704], [1.988, 2.818, -10.477], [-0.376, 1.632, -10.374], [-0.624, 4.39, -10.556], [-0.331, 6.338, -10.622], [1.571, 0.912, -9.759], [-4.221, 6.618, -9.6], [-6.163, 6.913, -9.42], [-1.572, 6.261, -7.949], [-3.044, 3.525, -8.021], [0.017, 3.573, -7.995], [3.032, 3.547, -7.967], [1.529, 0.951, -7.86], [-4.492, 6.207, -7.764], [-1.535, 4.458, -7.317], [0.025, 7.078, -7.305], [3.048, 1.797, -7.204], [-3.042, 7.12, -7.111], [1.537, 4.44, -7.274], [-0.034, 1.786, -7.299], [-6.143, 7.115, -7.247], [-3.156, 8.841, -7.782], [-0.021, 1.789, -5.376], [-6.152, 7.105, -5.348], [-4.625, 9.783, -5.325], [0.012, 7.082, -5.378], [-3.057, 7.102, -5.276], [1.532, 4.444, -5.381], [-1.533, 4.439, -5.397], [1.524, 0.892, -4.73], [-4.618, 6.205, -4.72], [-3.077, 8.893, -4.703], [-3.067, 3.552, -4.735], [-1.52, 6.205, -4.712], [3.07, 3.562, -4.721], [-0.002, 3.554, -4.736], [1.538, 0.888, -2.832], [-4.614, 6.215, -2.832], [-3.076, 8.879, -2.832], [-3.076, 3.552, -2.832], [-1.538, 6.215, -2.832], [3.076, 3.552, -2.832], [0.0, 3.552, -2.832], [-4.614, 7.991, -2.209], [-3.076, 5.327, -2.209], [-1.538, 7.991, -2.209], [-1.538, 2.664, -2.209], [0.0, 5.327, -2.209], [0.0, 0.0, -2.209], [1.538, 2.664, -2.209], [-4.614, 7.991, -0.315], [-3.076, 5.327, -0.315], [-1.538, 7.991, -0.315], [-1.538, 2.664, -0.315], [0.0, 5.327, -0.315], [0.0, 0.0, -0.315], [1.538, 2.664, -0.315], [1.538, 0.888, 0.315], [-4.614, 6.215, 0.315], [-3.076, 8.879, 0.315], [-3.076, 3.552, 0.315], [-1.538, 6.215, 0.315], [3.076, 3.552, 0.315], [0.0, 3.552, 0.315], [1.538, 0.888, 2.203], [-4.614, 6.215, 2.203], [-3.076, 8.879, 2.203], [-3.076, 3.552, 2.203], [-1.538, 6.215, 2.203], [3.076, 3.552, 2.203], [0.0, 3.552, 2.203], [0.0, 1.776, 2.826], [-6.152, 7.103, 2.826], [-4.614, 9.767, 2.826], [0.0, 7.103, 2.826], [-3.076, 7.103, 2.826], [1.538, 4.44, 2.826], [-1.538, 4.44, 2.826], [0.001, 1.786, 4.705], [-6.16, 7.108, 4.713], [-4.607, 9.766, 4.708], [0.0, 7.094, 4.728], [-3.08, 7.095, 4.717], [1.542, 4.446, 4.724], [-1.54, 4.433, 4.723], [1.535, 0.909, 5.335], [-4.631, 6.211, 5.347], [-3.074, 8.868, 5.358], [-3.07, 3.552, 5.404], [-1.543, 6.202, 5.358], [3.086, 3.55, 5.339], [0.006, 3.557, 5.357], [3.104, 3.542, 7.207], [1.534, 0.931, 7.206], [-4.662, 6.209, 7.22], [0.023, 3.564, 7.234], [-1.555, 6.189, 7.235], [-3.075, 8.846, 7.244], [-3.067, 3.55, 7.32], [-7.656, 7.971, 7.81], [-4.657, 8.009, 7.808], [-1.474, 2.631, 7.876], [-3.127, 5.362, 7.886], [-0.007, 5.32, 7.9], [1.565, 2.721, 7.888], [-1.555, 7.928, 7.894], [-7.335, 7.943, 9.663], [-4.979, 8.003, 9.664], [-1.166, 2.303, 9.721], [-3.414, 5.73, 9.734], [-0.006, 5.316, 9.79], [1.611, 3.056, 9.794], [-1.549, 7.585, 9.789], [-4.248, 4.431, 11.553], [-0.297, 3.564, 11.568], [-6.019, 6.445, 11.561], [-3.661, 7.641, 11.556], [-1.879, 5.776, 11.586], [1.944, 4.872, 11.598], [3.784, 3.09, 11.596], [1.614, 1.56, 11.602], [-2.316, 3.996, 11.876], [-4.298, 9.34, 11.947], [-0.036, 5.34, 12.046], [-6.836, 7.967, 12.135], [-4.013, 6.153, 13.67], [-0.435, 2.092, 13.689], [-3.675, 9.261, 13.648], [-1.705, 7.516, 13.677], [1.864, 3.42, 13.719], [-2.326, 3.879, 13.725], [-5.953, 7.914, 13.681], [-2.004, 5.683, 13.689], [1.349, 1.696, 13.642], [0.274, 7.012, 13.724], [3.632, 3.04, 13.66], [-0.027, 5.206, 13.785], [4.119, 2.88, 15.651], [0.204, 6.883, 15.744], [1.827, 1.561, 15.664], [-2.108, 5.544, 15.747], [1.588, 3.353, 15.717], [-1.76, 7.325, 15.731], [0.003, 1.934, 15.666], [-4.032, 5.992, 15.669], [-3.87, 7.801, 15.69], [-0.217, 3.722, 15.753], [-1.568, 9.131, 15.686], [2.101, 5.07, 15.764], [-0.305, 1.841, 17.609], [-4.176, 5.882, 17.76], [1.981, 3.168, 17.693], [-1.866, 7.224, 17.708], [1.794, 5.0, 17.799], [-1.422, 8.956, 17.672], [-0.454, 3.652, 17.856], [-3.848, 7.649, 17.722], [-3.742, 9.45, 17.682], [0.003, 5.416, 17.79], [-6.03, 8.094, 17.697], [-2.29, 4.078, 17.791], [-0.206, 3.449, 19.781], [-3.97, 7.616, 19.783], [2.024, 4.716, 19.802], [-1.596, 8.997, 19.801], [-2.351, 3.942, 19.876], [-6.488, 8.021, 20.136], [0.101, 5.271, 19.756], [-4.145, 9.328, 20.146], [4.071, 2.966, 19.794], [0.318, 7.163, 19.84], [1.843, 1.646, 19.772], [-2.048, 5.748, 19.957]]}, "structure_relaxed_in_r2scan": {"lattice_angstrom": [[4.614, 2.664, 0.0], [-7.689, 7.991, 0.0], [4.789, -1.713, 34.764]], "species": ["H", "H", "H", "V", "H", "V", "H", "V", "V", "V", "V", "V", "V", "H", "C", "C", "V", "V", "H", "H", "C", "V", "V", "V", "V", "V", "V", "C", "C", "C", "V", "Si", "Si", "Si", "Si", "Si", "Si", "C", "C", "C", "C", "C", "C", "C", "Si", "Si", "Si", "Si", "Si", "Si", "Si", "Si", "C", "C", "C", "C", "C", "C", "C", "Si", "Si", "Si", "Si", "Si", "Si", "Si", "C", "C", "C", "C", "C", "C", "C", "Si", "Si", "Si", "Si", "Si", "Si", "Si", "C", "C", "C", "C", "C", "C", "C", "Si", "Si", "Si", "Si", "Si", "Si", "Si", "C", "C", "C", "C", "C", "C", "C", "Si", "Si", "Si", "Si", "Si", "Si", "Si", "C", "C", "C", "C", "C", "C", "C", "Si", "Si", "Si", "Si", "Si", "Si", "Si", "C", "C", "C", "C", "C", "C", "C", "Si", "Si", "Si", "Si", "Si", "Si", "Si", "V", "V", "V", "V", "V", "V", "V", "V", "H", "H", "H", "H", "V", "V", "V", "V", "V", "V", "V", "H", "H", "H", "H", "V", "V", "V", "V", "V", "H", "H", "H", "H", "V", "V", "V", "V", "V", "V", "V", "V", "H", "H", "H", "H", "V", "V", "V", "V", "V", "V", "V", "V", "H", "H", "H", "H", "V", "V", "V", "V"], "cartesian_positions_angstrom": [[-1.185, 6.357, -15.571], [0.652, 1.11, -15.305], [0.097, 6.291, -14.31], [-4.725, 7.185, -13.088], [-0.465, 7.94, -13.033], [1.066, 1.463, -12.98], [-4.062, 8.852, -13.188], [-2.4, 8.124, -12.908], [3.398, 2.697, -12.813], [-1.122, 2.954, -12.868], [1.206, 4.263, -12.875], [-2.809, 4.917, -12.833], [-0.58, 6.076, -12.742], [-3.42, 6.44, -12.02], [0.395, 2.92, -11.654], [2.662, 4.326, -11.607], [-6.643, 7.732, -11.506], [-0.215, 8.129, -11.073], [3.743, 2.328, -10.945], [-2.335, 4.749, -10.943], [-2.18, 8.454, -10.923], [-4.165, 8.446, -10.535], [-2.318, 6.502, -10.46], [1.575, 5.812, -10.664], [1.94, 2.799, -10.49], [-0.402, 1.568, -10.445], [-0.59, 4.306, -10.547], [-0.332, 6.245, -10.553], [1.579, 0.902, -9.757], [-4.206, 6.577, -9.59], [-6.154, 6.902, -9.386], [-1.563, 6.26, -7.968], [-3.034, 3.514, -8.049], [0.029, 3.56, -7.996], [3.033, 3.542, -7.978], [1.523, 0.951, -7.851], [-4.476, 6.183, -7.747], [-1.527, 4.455, -7.327], [0.033, 7.069, -7.297], [3.041, 1.791, -7.198], [-3.044, 7.112, -7.103], [1.542, 4.434, -7.268], [-0.03, 1.778, -7.284], [-6.148, 7.091, -7.256], [-3.187, 8.82, -7.786], [-0.019, 1.784, -5.369], [-6.153, 7.099, -5.342], [-4.628, 9.779, -5.324], [0.016, 7.078, -5.381], [-3.06, 7.102, -5.275], [1.534, 4.439, -5.383], [-1.532, 4.439, -5.402], [1.526, 0.884, -4.724], [-4.618, 6.201, -4.715], [-3.08, 8.89, -4.699], [-3.065, 3.548, -4.733], [-1.521, 6.205, -4.712], [3.07, 3.558, -4.715], [-0.003, 3.553, -4.732], [1.538, 0.888, -2.832], [-4.614, 6.215, -2.832], [-3.076, 8.879, -2.832], [-3.076, 3.552, -2.832], [-1.538, 6.215, -2.832], [3.076, 3.552, -2.832], [0.0, 3.552, -2.832], [-4.614, 7.991, -2.209], [-3.076, 5.327, -2.209], [-1.538, 7.991, -2.209], [-1.538, 2.664, -2.209], [0.0, 5.327, -2.209], [0.0, 0.0, -2.209], [1.538, 2.664, -2.209], [-4.614, 7.991, -0.315], [-3.076, 5.327, -0.315], [-1.538, 7.991, -0.315], [-1.538, 2.664, -0.315], [0.0, 5.327, -0.315], [0.0, 0.0, -0.315], [1.538, 2.664, -0.315], [1.538, 0.888, 0.315], [-4.614, 6.215, 0.315], [-3.076, 8.879, 0.315], [-3.076, 3.552, 0.315], [-1.538, 6.215, 0.315], [3.076, 3.552, 0.315], [0.0, 3.552, 0.315], [1.538, 0.888, 2.203], [-4.614, 6.215, 2.203], [-3.076, 8.879, 2.203], [-3.076, 3.552, 2.203], [-1.538, 6.215, 2.203], [3.076, 3.552, 2.203], [0.0, 3.552, 2.203], [0.0, 1.776, 2.826], [-6.152, 7.103, 2.826], [-4.614, 9.767, 2.826], [0.0, 7.103, 2.826], [-3.076, 7.103, 2.826], [1.538, 4.44, 2.826], [-1.538, 4.44, 2.826], [0.0, 1.785, 4.706], [-6.162, 7.108, 4.715], [-4.609, 9.765, 4.709], [-0.001, 7.092, 4.73], [-3.084, 7.094, 4.718], [1.544, 4.447, 4.725], [-1.537, 4.434, 4.723], [1.534, 0.909, 5.332], [-4.635, 6.21, 5.347], [-3.077, 8.865, 5.353], [-3.066, 3.554, 5.401], [-1.546, 6.202, 5.353], [3.086, 3.547, 5.335], [0.008, 3.557, 5.349], [3.108, 3.544, 7.209], [1.536, 0.931, 7.207], [-4.666, 6.212, 7.224], [0.025, 3.569, 7.233], [-1.556, 6.191, 7.236], [-3.079, 8.846, 7.242], [-3.068, 3.55, 7.325], [-7.65, 7.966, 7.808], [-4.661, 8.01, 7.816], [-1.467, 2.63, 7.874], [-3.131, 5.366, 7.886], [-0.012, 5.324, 7.889], [1.567, 2.725, 7.874], [-1.56, 7.928, 7.885], [-7.346, 7.884, 9.66], [-4.981, 8.055, 9.673], [-1.158, 2.323, 9.721], [-3.419, 5.709, 9.737], [-0.011, 5.328, 9.788], [1.607, 3.061, 9.775], [-1.575, 7.597, 9.782], [-4.252, 4.425, 11.541], [-0.305, 3.6, 11.532], [-6.068, 6.476, 11.521], [-3.659, 7.668, 11.543], [-1.881, 5.801, 11.568], [1.938, 4.873, 11.557], [3.744, 3.067, 11.548], [1.612, 1.526, 11.522], [-2.321, 4.008, 11.83], [-4.337, 9.33, 11.988], [-0.073, 5.362, 12.035], [-6.886, 7.992, 12.137], [-4.062, 6.172, 13.672], [-0.411, 2.104, 13.661], [-3.732, 9.255, 13.679], [-1.737, 7.527, 13.678], [1.869, 3.437, 13.693], [-2.31, 3.899, 13.706], [-6.021, 7.908, 13.689], [-2.038, 5.707, 13.722], [1.403, 1.708, 13.707], [0.267, 7.035, 13.698], [3.665, 3.05, 13.775], [-0.002, 5.229, 13.781], [4.041, 2.881, 15.657], [0.221, 6.916, 15.72], [1.749, 1.55, 15.668], [-2.083, 5.565, 15.723], [1.944, 3.336, 15.677], [-1.713, 7.326, 15.698], [-0.161, 1.959, 15.631], [-3.963, 5.998, 15.647], [-3.933, 7.802, 15.695], [-0.164, 3.763, 15.735], [-1.625, 9.13, 15.702], [2.14, 5.126, 15.734], [-0.353, 1.856, 17.614], [-4.188, 5.903, 17.732], [1.921, 3.187, 17.691], [-1.869, 7.234, 17.704], [1.914, 5.015, 17.733], [-1.471, 8.975, 17.682], [-0.251, 3.656, 17.79], [-3.776, 7.644, 17.685], [-3.793, 9.443, 17.701], [0.041, 5.443, 17.765], [-6.096, 8.11, 17.699], [-2.244, 4.101, 17.767], [-0.213, 3.507, 19.764], [-4.006, 7.604, 19.756], [1.998, 4.772, 19.788], [-1.649, 9.006, 19.757], [-2.136, 3.903, 19.843], [-6.451, 8.053, 20.005], [0.043, 5.318, 19.752], [-4.111, 9.343, 20.042], [4.051, 3.011, 19.768], [0.291, 7.172, 19.786], [1.827, 1.703, 19.733], [-2.043, 5.717, 19.908]]}}, {"contact_face": "(11-1)", "contact_strains_percent": [1.1, 0.1], "area_angstrom2": 65.5, "formula": "C64H25Si72V58", "electron_barrier_eV": 1.04, "hole_barrier_eV": 2.09, "interface_energy_J_per_m2": 1.57, "rough_electron_barrier_at_the_opposite_face_eV": 0.96, "k_mesh": [6, 2, 1], "largest_force_eV_per_angstrom": 0.16, "relaxation_settled": true, "thickest_mixed_layer_angstrom": 0.0, "contact_atoms": 83, "contact_atoms_over_3.6_angstrom_from_the_semiconductors": 55, "structure_from_the_learned_potential": {"lattice_angstrom": [[4.614, 2.664, 0.0], [-6.152, 10.655, 0.0], [-1.256, -0.88, 34.758]], "species": ["V", "V", "V", "V", "V", "V", "V", "V", "V", "V", "H", "H", "H", "H", "H", "V", "V", "V", "V", "V", "V", "V", "V", "Si", "Si", "Si", "Si", "Si", "Si", "Si", "Si", "C", "C", "C", "C", "C", "C", "C", "C", "Si", "Si", "Si", "Si", "Si", "Si", "Si", "Si", "C", "C", "C", "C", "C", "C", "C", "C", "Si", "Si", "Si", "Si", "Si", "Si", "Si", "Si", "C", "C", "C", "C", "C", "C", "C", "C", "Si", "Si", "Si", "Si", "Si", "Si", "Si", "Si", "C", "C", "C", "C", "C", "C", "C", "C", "Si", "Si", "Si", "Si", "Si", "Si", "Si", "Si", "C", "C", "C", "C", "C", "C", "C", "C", "Si", "Si", "Si", "Si", "Si", "Si", "Si", "Si", "C", "C", "C", "C", "C", "C", "C", "C", "Si", "Si", "Si", "Si", "Si", "Si", "Si", "Si", "C", "C", "C", "C", "C", "C", "C", "C", "Si", "Si", "Si", "Si", "Si", "Si", "Si", "Si", "C", "C", "C", "C", "C", "C", "C", "C", "Si", "Si", "Si", "Si", "Si", "Si", "Si", "Si", "V", "V", "V", "V", "V", "V", "V", "V", "V", "V", "H", "H", "H", "H", "H", "V", "V", "V", "V", "V", "V", "V", "V", "V", "V", "H", "H", "H", "H", "H", "V", "V", "V", "V", "V", "V", "V", "V", "V", "V", "H", "H", "H", "H", "H", "V", "V", "V", "V", "V", "V", "V", "V", "V", "V", "H", "H", "H", "H", "H"], "cartesian_positions_angstrom": [[2.74, 4.062, -14.414], [-1.538, 7.195, -14.406], [-5.859, 10.303, -14.352], [-3.852, 8.526, -14.356], [0.572, 5.509, -14.366], [0.913, 8.37, -14.322], [0.643, 2.538, -14.261], [-3.418, 11.675, -14.214], [-1.511, 9.987, -14.248], [-1.542, 4.247, -14.234], [-0.173, 1.134, -13.302], [-0.023, 7.084, -13.143], [-3.032, 7.138, -13.148], [-4.611, 9.78, -12.976], [1.523, 4.526, -12.977], [-1.564, 6.147, -12.253], [-1.49, 11.528, -12.238], [0.024, 3.66, -12.232], [3.011, 3.297, -12.227], [1.594, 6.264, -12.231], [-0.064, 8.965, -12.235], [-2.947, 8.995, -12.221], [1.468, 0.881, -12.172], [3.08, 5.321, -10.397], [0.003, 5.338, -10.373], [-3.074, 5.338, -10.367], [-1.532, 8.004, -10.366], [-4.597, 8.005, -10.364], [-1.55, 13.304, -10.349], [-3.069, 10.673, -10.351], [1.513, 2.653, -10.339], [3.062, 3.549, -9.768], [1.543, 6.219, -9.771], [-1.535, 6.227, -9.768], [-0.013, 3.557, -9.759], [0.009, 8.888, -9.76], [-3.069, 8.893, -9.754], [-1.529, 11.541, -9.745], [-4.625, 11.535, -9.74], [1.539, 6.218, -7.876], [3.068, 3.557, -7.871], [-0.014, 3.557, -7.868], [-1.539, 6.226, -7.872], [0.003, 8.887, -7.869], [-3.075, 8.89, -7.865], [-4.622, 11.545, -7.859], [-1.538, 11.548, -7.858], [1.528, 4.44, -7.266], [0.002, 7.109, -7.266], [-0.008, 1.781, -7.256], [-3.082, 12.437, -7.261], [-1.545, 4.451, -7.261], [-3.076, 7.114, -7.26], [-4.616, 9.772, -7.254], [-1.536, 9.773, -7.257], [-3.073, 12.43, -5.35], [-0.003, 1.775, -5.347], [-1.535, 9.764, -5.349], [-4.614, 9.766, -5.348], [0.002, 7.107, -5.354], [-3.071, 7.106, -5.35], [1.538, 4.446, -5.354], [-1.537, 4.443, -5.349], [-1.537, 11.54, -4.726], [1.54, 0.888, -4.728], [0.005, 8.882, -4.727], [-3.076, 8.882, -4.725], [1.537, 6.219, -4.728], [-1.534, 6.219, -4.727], [3.071, 3.549, -4.728], [0.004, 3.552, -4.729], [-1.538, 11.543, -2.832], [1.538, 0.888, -2.832], [0.0, 8.879, -2.832], [-3.076, 8.879, -2.832], [1.538, 6.215, -2.832], [-1.538, 6.215, -2.832], [3.076, 3.552, -2.832], [0.0, 3.552, -2.832], [0.0, 10.655, -2.209], [-3.076, 10.655, -2.209], [-3.076, 5.327, -2.209], [-1.538, 7.991, -2.209], [-1.538, 2.664, -2.209], [0.0, 5.327, -2.209], [0.0, 0.0, -2.209], [1.538, 2.664, -2.209], [0.0, 10.655, -0.315], [-3.076, 10.655, -0.315], [-3.076, 5.327, -0.315], [-1.538, 7.991, -0.315], [-1.538, 2.664, -0.315], [0.0, 5.327, -0.315], [0.0, 0.0, -0.315], [1.538, 2.664, -0.315], [-1.538, 11.543, 0.315], [1.538, 0.888, 0.315], [0.0, 8.879, 0.315], [-3.076, 8.879, 0.315], [1.538, 6.215, 0.315], [-1.538, 6.215, 0.315], [3.076, 3.552, 0.315], [0.0, 3.552, 0.315], [-1.538, 11.543, 2.203], [1.538, 0.888, 2.203], [0.0, 8.879, 2.203], [-3.076, 8.879, 2.203], [1.538, 6.215, 2.203], [-1.538, 6.215, 2.203], [3.076, 3.552, 2.203], [0.0, 3.552, 2.203], [-3.076, 12.431, 2.826], [0.0, 1.776, 2.826], [-1.538, 9.767, 2.826], [-4.614, 9.767, 2.826], [0.0, 7.103, 2.826], [-3.076, 7.103, 2.826], [1.538, 4.44, 2.826], [-1.538, 4.44, 2.826], [-3.076, 12.433, 4.718], [0.005, 1.782, 4.714], [-1.535, 9.771, 4.715], [-4.62, 9.77, 4.712], [-0.001, 7.099, 4.722], [-3.082, 7.1, 4.714], [1.544, 4.441, 4.706], [-1.531, 4.438, 4.722], [-1.54, 11.545, 5.378], [1.539, 0.887, 5.368], [-0.002, 8.872, 5.368], [-3.078, 8.883, 5.325], [1.543, 6.211, 5.353], [-1.55, 6.218, 5.377], [3.08, 3.559, 5.343], [0.015, 3.554, 5.366], [-3.068, 8.894, 7.179], [3.088, 3.562, 7.206], [1.536, 6.202, 7.22], [0.01, 3.549, 7.246], [0.009, 8.866, 7.249], [-4.608, 11.542, 7.254], [-1.53, 11.54, 7.266], [-1.571, 6.218, 7.273], [-4.57, 7.995, 7.832], [-0.017, 5.329, 7.84], [1.571, 2.671, 7.864], [4.602, 2.675, 7.863], [-1.558, 8.029, 7.861], [-1.525, 2.67, 7.866], [-3.075, 10.637, 7.88], [1.518, 7.939, 7.911], [-4.342, 7.973, 9.684], [-0.125, 5.454, 9.696], [1.911, 2.616, 9.729], [4.307, 2.733, 9.728], [-1.703, 8.246, 9.734], [-1.433, 2.761, 9.753], [-3.116, 10.532, 9.77], [1.432, 7.541, 9.795], [-1.101, 10.173, 11.486], [-1.292, 4.456, 11.499], [0.653, 2.846, 11.644], [-3.092, 11.965, 11.657], [1.27, 5.758, 11.627], [-0.727, 7.339, 11.642], [-5.185, 10.583, 11.668], [-3.362, 6.212, 11.698], [3.213, 4.057, 11.685], [-3.196, 8.93, 11.676], [-1.417, 11.758, 12.228], [-1.694, 5.99, 12.262], [2.108, 2.704, 12.701], [-4.392, 7.582, 12.706], [-0.192, 4.151, 12.82], [-0.86, 8.818, 13.745], [1.266, 7.234, 13.793], [0.928, 1.402, 13.845], [-3.054, 10.432, 13.821], [-1.262, 2.945, 13.775], [-5.249, 9.152, 13.866], [-0.924, 5.934, 13.873], [1.216, 4.318, 13.91], [-3.05, 7.526, 13.915], [3.397, 2.745, 13.948], [-1.434, 10.34, 14.492], [-0.014, 8.909, 15.286], [2.517, 1.285, 14.596], [0.113, 2.883, 14.851], [-1.765, 4.488, 14.536], [-0.837, 7.4, 15.908], [1.279, 5.799, 15.902], [-3.043, 9.001, 15.907], [-5.128, 10.607, 15.952], [3.489, 4.243, 15.982], [-3.038, 6.094, 16.044], [-0.917, 4.492, 16.084], [-0.658, 10.389, 16.092], [-2.741, 11.991, 16.119], [1.299, 2.92, 16.156], [-1.984, 9.168, 17.315], [0.082, 7.506, 17.416], [-4.246, 10.674, 17.485], [-0.214, 1.646, 17.497], [2.497, 5.884, 17.188], [-0.794, 6.008, 18.094], [1.379, 4.454, 18.158], [-2.98, 7.609, 18.135], [-5.111, 9.208, 18.202], [3.533, 2.818, 18.182], [-2.948, 4.708, 18.193], [-0.783, 3.137, 18.333], [-0.524, 8.975, 18.271], [-2.665, 10.594, 18.256], [1.362, 1.542, 18.28], [-1.451, 7.452, 19.045], [0.639, 6.037, 19.174], [-3.494, 9.134, 18.912], [-5.727, 10.723, 19.124], [2.519, 4.632, 19.541]]}, "structure_relaxed_in_r2scan": {"lattice_angstrom": [[4.614, 2.664, 0.0], [-6.152, 10.655, 0.0], [-1.223, -1.028, 34.74]], "species": ["V", "V", "V", "V", "V", "V", "V", "V", "V", "V", "H", "H", "H", "H", "H", "V", "V", "V", "V", "V", "V", "V", "V", "Si", "Si", "Si", "Si", "Si", "Si", "Si", "Si", "C", "C", "C", "C", "C", "C", "C", "C", "Si", "Si", "Si", "Si", "Si", "Si", "Si", "Si", "C", "C", "C", "C", "C", "C", "C", "C", "Si", "Si", "Si", "Si", "Si", "Si", "Si", "Si", "C", "C", "C", "C", "C", "C", "C", "C", "Si", "Si", "Si", "Si", "Si", "Si", "Si", "Si", "C", "C", "C", "C", "C", "C", "C", "C", "Si", "Si", "Si", "Si", "Si", "Si", "Si", "Si", "C", "C", "C", "C", "C", "C", "C", "C", "Si", "Si", "Si", "Si", "Si", "Si", "Si", "Si", "C", "C", "C", "C", "C", "C", "C", "C", "Si", "Si", "Si", "Si", "Si", "Si", "Si", "Si", "C", "C", "C", "C", "C", "C", "C", "C", "Si", "Si", "Si", "Si", "Si", "Si", "Si", "Si", "C", "C", "C", "C", "C", "C", "C", "C", "Si", "Si", "Si", "Si", "Si", "Si", "Si", "Si", "V", "V", "V", "V", "V", "V", "V", "V", "V", "V", "H", "H", "H", "H", "H", "V", "V", "V", "V", "V", "V", "V", "V", "V", "V", "H", "H", "H", "H", "H", "V", "V", "V", "V", "V", "V", "V", "V", "V", "V", "H", "H", "H", "H", "H", "V", "V", "V", "V", "V", "V", "V", "V", "V", "V", "H", "H", "H", "H", "H"], "cartesian_positions_angstrom": [[2.885, 4.138, -14.474], [-1.503, 7.233, -14.418], [-5.797, 10.393, -14.374], [-3.8, 8.601, -14.378], [0.588, 5.539, -14.353], [0.995, 8.45, -14.29], [0.792, 2.65, -14.252], [-3.315, 11.725, -14.204], [-1.42, 10.016, -14.219], [-1.571, 4.244, -14.231], [-0.139, 1.26, -13.307], [-0.012, 7.1, -13.162], [-2.974, 7.2, -13.146], [-4.588, 9.802, -13.017], [1.468, 4.21, -13.179], [-1.534, 6.122, -12.26], [-1.47, 11.567, -12.245], [-0.088, 3.604, -12.208], [2.993, 3.29, -12.265], [1.584, 6.261, -12.233], [-0.066, 8.969, -12.211], [-2.905, 9.021, -12.221], [1.472, 0.906, -12.195], [3.054, 5.3, -10.398], [-0.005, 5.321, -10.384], [-3.079, 5.326, -10.39], [-1.527, 7.992, -10.381], [-4.597, 8.009, -10.384], [-1.552, 13.311, -10.368], [-3.064, 10.681, -10.369], [1.501, 2.649, -10.361], [3.053, 3.536, -9.753], [1.525, 6.207, -9.756], [-1.54, 6.218, -9.761], [-0.025, 3.54, -9.75], [0.013, 8.886, -9.753], [-3.066, 8.893, -9.751], [-1.528, 11.549, -9.736], [-4.626, 11.535, -9.735], [1.531, 6.212, -7.876], [3.065, 3.545, -7.868], [-0.012, 3.546, -7.872], [-1.541, 6.216, -7.875], [0.003, 8.882, -7.874], [-3.072, 8.883, -7.869], [-4.62, 11.537, -7.862], [-1.534, 11.543, -7.862], [1.529, 4.436, -7.252], [-0.003, 7.104, -7.254], [-0.009, 1.771, -7.248], [-3.079, 12.426, -7.246], [-1.546, 4.439, -7.253], [-3.074, 7.105, -7.251], [-4.611, 9.764, -7.241], [-1.535, 9.767, -7.246], [-3.078, 12.429, -5.35], [-0.004, 1.774, -5.352], [-1.537, 9.766, -5.351], [-4.613, 9.766, -5.348], [-0.002, 7.103, -5.355], [-3.076, 7.103, -5.353], [1.534, 4.438, -5.354], [-1.541, 4.439, -5.355], [-1.539, 11.542, -4.72], [1.535, 0.887, -4.72], [0.0, 8.878, -4.722], [-3.075, 8.878, -4.72], [1.536, 6.214, -4.723], [-1.539, 6.214, -4.722], [3.072, 3.551, -4.721], [-0.004, 3.55, -4.722], [-1.538, 11.543, -2.832], [1.538, 0.888, -2.832], [0.0, 8.879, -2.832], [-3.076, 8.879, -2.832], [1.538, 6.215, -2.832], [-1.538, 6.215, -2.832], [3.076, 3.552, -2.832], [0.0, 3.552, -2.832], [0.0, 10.655, -2.209], [-3.076, 10.655, -2.209], [-3.076, 5.327, -2.209], [-1.538, 7.991, -2.209], [-1.538, 2.664, -2.209], [0.0, 5.327, -2.209], [0.0, 0.0, -2.209], [1.538, 2.664, -2.209], [0.0, 10.655, -0.315], [-3.076, 10.655, -0.315], [-3.076, 5.327, -0.315], [-1.538, 7.991, -0.315], [-1.538, 2.664, -0.315], [0.0, 5.327, -0.315], [0.0, 0.0, -0.315], [1.538, 2.664, -0.315], [-1.538, 11.543, 0.315], [1.538, 0.888, 0.315], [0.0, 8.879, 0.315], [-3.076, 8.879, 0.315], [1.538, 6.215, 0.315], [-1.538, 6.215, 0.315], [3.076, 3.552, 0.315], [0.0, 3.552, 0.315], [-1.538, 11.543, 2.203], [1.538, 0.888, 2.203], [0.0, 8.879, 2.203], [-3.076, 8.879, 2.203], [1.538, 6.215, 2.203], [-1.538, 6.215, 2.203], [3.076, 3.552, 2.203], [0.0, 3.552, 2.203], [-3.076, 12.431, 2.826], [0.0, 1.776, 2.826], [-1.538, 9.767, 2.826], [-4.614, 9.767, 2.826], [0.0, 7.103, 2.826], [-3.076, 7.103, 2.826], [1.538, 4.44, 2.826], [-1.538, 4.44, 2.826], [-3.082, 12.446, 4.719], [-0.0, 1.795, 4.721], [-1.537, 9.781, 4.721], [-4.622, 9.784, 4.715], [-0.013, 7.114, 4.735], [-3.087, 7.111, 4.718], [1.53, 4.453, 4.717], [-1.544, 4.45, 4.732], [-1.546, 11.561, 5.353], [1.534, 0.903, 5.358], [-0.003, 8.891, 5.379], [-3.082, 8.896, 5.313], [1.528, 6.225, 5.354], [-1.563, 6.228, 5.371], [3.072, 3.575, 5.328], [0.001, 3.568, 5.37], [-3.087, 8.916, 7.176], [3.077, 3.591, 7.202], [1.519, 6.223, 7.24], [-0.0, 3.577, 7.276], [-0.012, 8.898, 7.288], [-4.613, 11.566, 7.254], [-1.554, 11.576, 7.244], [-1.586, 6.231, 7.272], [-4.606, 8.05, 7.831], [-0.04, 5.364, 7.859], [1.574, 2.693, 7.86], [4.59, 2.712, 7.844], [-1.586, 8.039, 7.843], [-1.54, 2.689, 7.863], [-3.08, 10.656, 7.854], [1.5, 7.963, 7.942], [-4.523, 8.281, 9.687], [-0.229, 5.557, 9.726], [1.951, 2.649, 9.721], [4.348, 2.789, 9.723], [-1.675, 8.181, 9.712], [-1.462, 2.747, 9.759], [-3.082, 10.49, 9.746], [1.478, 7.458, 9.831], [-1.072, 10.087, 11.476], [-1.238, 4.38, 11.518], [0.627, 2.69, 11.591], [-3.089, 11.868, 11.596], [1.255, 5.668, 11.634], [-0.741, 7.298, 11.633], [-5.135, 10.373, 11.603], [-3.321, 6.145, 11.744], [3.179, 3.979, 11.641], [-3.125, 8.792, 11.602], [-1.476, 11.645, 12.292], [-1.668, 5.918, 12.292], [2.088, 2.604, 12.66], [-4.438, 7.498, 12.786], [-0.133, 3.981, 12.792], [-0.837, 8.746, 13.757], [1.284, 7.139, 13.787], [0.966, 1.282, 13.786], [-3.032, 10.343, 13.762], [-1.247, 2.861, 13.785], [-5.209, 9.055, 13.845], [-0.895, 5.857, 13.886], [1.243, 4.235, 13.876], [-3.007, 7.441, 13.896], [3.418, 2.65, 13.876], [-1.471, 10.262, 14.58], [0.046, 8.804, 15.278], [2.523, 1.189, 14.596], [0.28, 2.774, 14.672], [-1.78, 4.405, 14.611], [-0.811, 7.318, 15.922], [1.325, 5.725, 15.908], [-2.992, 8.946, 15.906], [-5.105, 10.547, 15.906], [3.508, 4.133, 15.925], [-2.986, 6.025, 16.056], [-0.852, 4.432, 16.108], [-0.56, 10.318, 16.094], [-2.679, 11.907, 16.08], [1.324, 2.823, 16.098], [-1.899, 9.062, 17.29], [0.19, 7.399, 17.377], [-4.093, 10.583, 17.357], [-0.074, 1.565, 17.36], [2.505, 5.923, 17.228], [-0.73, 5.935, 18.13], [1.435, 4.356, 18.11], [-2.919, 7.543, 18.121], [-5.043, 9.148, 18.16], [3.596, 2.751, 18.113], [-2.888, 4.645, 18.239], [-0.706, 3.032, 18.285], [-0.45, 8.884, 18.271], [-2.582, 10.508, 18.254], [1.447, 1.438, 18.245], [-1.465, 7.374, 19.164], [0.819, 5.876, 19.029], [-3.462, 9.076, 18.956], [-5.719, 10.623, 19.178], [2.74, 4.515, 19.391]]}}, {"contact_face": "(111)", "contact_strains_percent": [4.6, -0.3], "area_angstrom2": 57.4, "formula": "C53H28Si56V56", "electron_barrier_eV": 1.13, "hole_barrier_eV": 2.0, "interface_energy_J_per_m2": 1.54, "rough_electron_barrier_at_the_opposite_face_eV": 1.18, "k_mesh": [6, 4, 1], "largest_force_eV_per_angstrom": 0.091, "relaxation_settled": true, "thickest_mixed_layer_angstrom": 0.3, "contact_atoms": 84, "contact_atoms_over_3.6_angstrom_from_the_semiconductors": 51, "structure_from_the_learned_potential": {"lattice_angstrom": [[4.614, 2.664, 0.0], [-7.689, 7.991, 0.0], [-0.884, 2.97, 34.13]], "species": ["H", "H", "H", "H", "V", "H", "V", "H", "V", "V", "V", "V", "V", "V", "H", "H", "H", "V", "V", "V", "V", "V", "C", "V", "V", "C", "C", "C", "V", "Si", "Si", "Si", "Si", "Si", "Si", "Si", "C", "C", "C", "C", "C", "C", "C", "Si", "Si", "Si", "Si", "Si", "Si", "Si", "C", "C", "C", "C", "C", "C", "C", "Si", "Si", "Si", "Si", "Si", "Si", "Si", "C", "C", "C", "C", "C", "C", "C", "Si", "Si", "Si", "Si", "Si", "Si", "Si", "C", "C", "C", "C", "C", "C", "C", "Si", "Si", "Si", "Si", "Si", "Si", "Si", "C", "C", "C", "C", "C", "C", "C", "Si", "Si", "Si", "Si", "Si", "Si", "Si", "C", "C", "C", "C", "C", "C", "C", "Si", "Si", "Si", "Si", "Si", "Si", "Si", "C", "C", "C", "C", "C", "C", "C", "Si", "Si", "Si", "Si", "Si", "Si", "Si", "V", "V", "V", "V", "V", "V", "V", "V", "H", "H", "H", "V", "V", "V", "V", "V", "H", "V", "V", "H", "V", "H", "V", "V", "V", "V", "V", "V", "V", "V", "H", "H", "H", "H", "H", "V", "V", "V", "V", "V", "V", "V", "V", "H", "H", "H", "H", "V", "V", "V", "V", "V", "V", "V", "V", "H", "H", "H", "H"], "cartesian_positions_angstrom": [[0.089, 4.923, -14.367], [-5.146, 5.488, -14.675], [-6.237, 7.361, -14.766], [1.697, 4.378, -12.373], [-0.667, 7.693, -12.404], [-1.807, 5.225, -12.27], [-3.061, 6.491, -12.457], [-0.702, 2.954, -12.14], [-5.9, 7.772, -12.268], [1.076, 2.398, -12.109], [-0.03, 5.008, -12.179], [-2.572, 3.592, -12.161], [-3.518, 9.042, -12.156], [3.469, 3.711, -11.937], [2.763, 2.066, -11.703], [-3.883, 5.455, -11.083], [-5.792, 7.211, -10.542], [-2.06, 5.557, -10.36], [-0.656, 3.042, -10.217], [-1.704, 8.208, -10.419], [-4.089, 7.082, -10.273], [-7.199, 8.207, -10.169], [-0.256, 5.014, -10.102], [2.515, 1.844, -9.922], [0.201, 6.874, -9.73], [-2.512, 3.683, -9.812], [-3.403, 8.968, -9.848], [3.389, 3.721, -9.762], [1.55, 4.456, -9.806], [3.179, 3.582, -7.858], [-3.121, 8.866, -7.929], [-1.587, 6.224, -7.932], [-4.664, 6.219, -7.935], [0.03, 3.516, -7.853], [1.463, 0.865, -7.851], [-2.934, 3.595, -7.837], [1.6, 4.458, -7.318], [0.036, 7.088, -7.348], [3.047, 1.779, -7.318], [-3.113, 7.114, -7.255], [-6.205, 7.067, -7.244], [-1.467, 4.481, -7.199], [0.017, 1.788, -7.12], [0.003, 1.768, -5.285], [-6.158, 7.081, -5.358], [-4.632, 9.769, -5.367], [0.008, 7.101, -5.394], [-3.083, 7.108, -5.354], [1.54, 4.452, -5.364], [-1.518, 4.456, -5.337], [1.546, 0.865, -4.721], [-4.61, 6.198, -4.741], [-3.094, 8.886, -4.736], [-3.069, 3.565, -4.736], [-1.524, 6.226, -4.736], [3.056, 3.55, -4.723], [0.011, 3.561, -4.714], [1.538, 0.888, -2.832], [-4.614, 6.215, -2.832], [-3.076, 8.879, -2.832], [-3.076, 3.552, -2.832], [-1.538, 6.215, -2.832], [3.076, 3.552, -2.832], [0.0, 3.552, -2.832], [-4.614, 7.991, -2.209], [-3.076, 5.327, -2.209], [-1.538, 7.991, -2.209], [-1.538, 2.664, -2.209], [0.0, 5.327, -2.209], [0.0, 0.0, -2.209], [1.538, 2.664, -2.209], [-4.614, 7.991, -0.315], [-3.076, 5.327, -0.315], [-1.538, 7.991, -0.315], [-1.538, 2.664, -0.315], [0.0, 5.327, -0.315], [0.0, 0.0, -0.315], [1.538, 2.664, -0.315], [1.538, 0.888, 0.315], [-4.614, 6.215, 0.315], [-3.076, 8.879, 0.315], [-3.076, 3.552, 0.315], [-1.538, 6.215, 0.315], [3.076, 3.552, 0.315], [0.0, 3.552, 0.315], [1.538, 0.888, 2.203], [-4.614, 6.215, 2.203], [-3.076, 8.879, 2.203], [-3.076, 3.552, 2.203], [-1.538, 6.215, 2.203], [3.076, 3.552, 2.203], [0.0, 3.552, 2.203], [0.0, 1.776, 2.826], [-6.152, 7.103, 2.826], [-4.614, 9.767, 2.826], [0.0, 7.103, 2.826], [-3.076, 7.103, 2.826], [1.538, 4.44, 2.826], [-1.538, 4.44, 2.826], [-0.018, 1.772, 4.715], [-6.152, 7.108, 4.707], [-4.615, 9.752, 4.71], [0.007, 7.101, 4.725], [-3.064, 7.09, 4.705], [1.524, 4.442, 4.729], [-1.55, 4.431, 4.724], [1.523, 0.897, 5.352], [-4.613, 6.223, 5.336], [-3.061, 8.859, 5.33], [-3.079, 3.55, 5.412], [-1.526, 6.205, 5.354], [3.054, 3.532, 5.347], [-0.017, 3.548, 5.361], [-4.596, 6.249, 7.204], [-3.031, 8.849, 7.198], [3.047, 3.508, 7.223], [-1.508, 6.212, 7.235], [1.514, 0.901, 7.235], [-0.031, 3.544, 7.247], [-3.073, 3.561, 7.343], [-3.076, 10.605, 7.801], [-4.61, 8.039, 7.804], [-1.464, 7.976, 7.857], [-3.07, 5.409, 7.891], [-1.533, 2.59, 7.899], [1.477, 2.671, 7.893], [-0.004, 5.314, 7.924], [-3.167, 10.319, 9.651], [-4.473, 8.328, 9.657], [-3.217, 5.92, 9.732], [-1.356, 2.131, 9.747], [-1.187, 7.824, 9.742], [1.184, 2.826, 9.79], [-0.004, 5.322, 9.832], [2.657, 2.102, 11.476], [0.171, 0.908, 11.567], [-2.5, 8.652, 11.56], [1.681, 4.76, 11.56], [-4.012, 4.564, 11.554], [-1.661, 5.914, 11.573], [-0.549, 3.447, 11.581], [-4.683, 7.102, 11.623], [-2.276, 4.049, 11.814], [-1.102, 7.574, 12.053], [1.598, 1.345, 12.639], [-3.808, 9.274, 13.591], [-6.07, 7.871, 13.656], [3.09, 4.059, 13.622], [-3.266, 6.63, 13.664], [0.971, 2.703, 13.658], [-0.634, 3.532, 13.631], [-2.374, 4.047, 13.675], [0.147, 5.294, 13.691], [-1.567, 5.96, 13.677], [-0.844, 7.92, 13.747], [0.201, 1.001, 13.845], [-1.657, 6.016, 15.72], [-2.402, 8.592, 15.688], [-0.063, 0.679, 15.663], [-0.815, 3.413, 15.692], [-4.616, 7.155, 15.724], [2.384, 2.003, 15.662], [1.701, 4.671, 15.661], [-3.744, 4.57, 15.731], [-5.354, 5.357, 15.702], [-6.015, 8.268, 15.693], [0.933, 3.011, 15.702], [0.039, 5.378, 15.696], [-4.079, 8.796, 16.059], [-0.025, 5.379, 17.76], [-0.913, 7.941, 17.799], [-6.33, 7.981, 17.694], [0.675, 2.755, 17.65], [-3.005, 6.524, 17.788], [-3.782, 9.275, 17.758], [3.154, 4.017, 17.656], [-2.136, 3.994, 17.744], [-3.821, 4.648, 17.878], [-4.765, 7.039, 17.749], [2.418, 2.302, 17.656], [1.716, 5.016, 18.026], [1.536, 4.767, 19.844], [-3.734, 4.612, 19.88], [-4.81, 7.225, 19.812], [2.247, 2.137, 19.772], [-1.352, 5.926, 19.911], [-2.47, 8.514, 19.8], [-0.058, 0.737, 19.716], [-0.672, 3.437, 19.857], [-2.069, 4.336, 20.415], [-3.115, 6.57, 20.002], [-3.734, 9.736, 19.639], [-1.365, 1.806, 20.238]]}, "structure_relaxed_in_r2scan": {"lattice_angstrom": [[4.614, 2.664, 0.0], [-7.689, 7.991, 0.0], [-0.867, 2.966, 34.085]], "species": ["H", "H", "H", "H", "V", "H", "V", "H", "V", "V", "V", "V", "V", "V", "H", "H", "H", "V", "V", "V", "V", "V", "C", "V", "V", "C", "C", "C", "V", "Si", "Si", "Si", "Si", "Si", "Si", "Si", "C", "C", "C", "C", "C", "C", "C", "Si", "Si", "Si", "Si", "Si", "Si", "Si", "C", "C", "C", "C", "C", "C", "C", "Si", "Si", "Si", "Si", "Si", "Si", "Si", "C", "C", "C", "C", "C", "C", "C", "Si", "Si", "Si", "Si", "Si", "Si", "Si", "C", "C", "C", "C", "C", "C", "C", "Si", "Si", "Si", "Si", "Si", "Si", "Si", "C", "C", "C", "C", "C", "C", "C", "Si", "Si", "Si", "Si", "Si", "Si", "Si", "C", "C", "C", "C", "C", "C", "C", "Si", "Si", "Si", "Si", "Si", "Si", "Si", "C", "C", "C", "C", "C", "C", "C", "Si", "Si", "Si", "Si", "Si", "Si", "Si", "V", "V", "V", "V", "V", "V", "V", "V", "H", "H", "H", "V", "V", "V", "V", "V", "H", "V", "V", "H", "V", "H", "V", "V", "V", "V", "V", "V", "V", "V", "H", "H", "H", "H", "H", "V", "V", "V", "V", "V", "V", "V", "V", "H", "H", "H", "H", "V", "V", "V", "V", "V", "V", "V", "V", "H", "H", "H", "H"], "cartesian_positions_angstrom": [[0.007, 4.722, -14.543], [-5.117, 5.478, -14.667], [-6.231, 7.36, -14.732], [1.648, 4.366, -12.292], [-0.648, 7.689, -12.348], [-1.771, 5.22, -12.577], [-3.033, 6.468, -12.407], [-0.735, 3.022, -12.197], [-5.911, 7.746, -12.251], [0.988, 2.372, -12.158], [-0.061, 5.025, -12.148], [-2.551, 3.618, -12.129], [-3.547, 9.034, -12.169], [3.391, 3.691, -12.015], [2.67, 1.981, -11.873], [-3.82, 5.436, -11.116], [-5.895, 7.152, -10.513], [-2.105, 5.571, -10.231], [-0.694, 3.032, -10.196], [-1.831, 8.154, -10.4], [-4.187, 7.061, -10.358], [-7.26, 8.206, -10.201], [-0.3, 4.999, -10.09], [2.457, 1.851, -10.044], [0.185, 6.875, -9.805], [-2.537, 3.682, -9.818], [-3.497, 8.957, -9.855], [3.328, 3.702, -9.807], [1.522, 4.475, -9.974], [3.142, 3.575, -7.889], [-3.133, 8.867, -7.929], [-1.593, 6.227, -7.912], [-4.644, 6.208, -7.973], [-0.001, 3.503, -7.872], [1.466, 0.86, -7.882], [-2.935, 3.586, -7.853], [1.575, 4.448, -7.315], [0.034, 7.077, -7.339], [3.04, 1.783, -7.291], [-3.117, 7.119, -7.24], [-6.19, 7.065, -7.258], [-1.48, 4.47, -7.174], [0.001, 1.766, -7.146], [-0.001, 1.767, -5.306], [-6.171, 7.089, -5.364], [-4.634, 9.762, -5.364], [0.007, 7.099, -5.388], [-3.096, 7.106, -5.358], [1.547, 4.446, -5.368], [-1.516, 4.452, -5.324], [1.538, 0.875, -4.711], [-4.625, 6.204, -4.735], [-3.096, 8.878, -4.723], [-3.072, 3.557, -4.732], [-1.537, 6.231, -4.725], [3.062, 3.544, -4.72], [0.019, 3.555, -4.709], [1.538, 0.888, -2.832], [-4.614, 6.215, -2.832], [-3.076, 8.879, -2.832], [-3.076, 3.552, -2.832], [-1.538, 6.215, -2.832], [3.076, 3.552, -2.832], [0.0, 3.552, -2.832], [-4.614, 7.991, -2.209], [-3.076, 5.327, -2.209], [-1.538, 7.991, -2.209], [-1.538, 2.664, -2.209], [0.0, 5.327, -2.209], [0.0, 0.0, -2.209], [1.538, 2.664, -2.209], [-4.614, 7.991, -0.315], [-3.076, 5.327, -0.315], [-1.538, 7.991, -0.315], [-1.538, 2.664, -0.315], [0.0, 5.327, -0.315], [0.0, 0.0, -0.315], [1.538, 2.664, -0.315], [1.538, 0.888, 0.315], [-4.614, 6.215, 0.315], [-3.076, 8.879, 0.315], [-3.076, 3.552, 0.315], [-1.538, 6.215, 0.315], [3.076, 3.552, 0.315], [0.0, 3.552, 0.315], [1.538, 0.888, 2.203], [-4.614, 6.215, 2.203], [-3.076, 8.879, 2.203], [-3.076, 3.552, 2.203], [-1.538, 6.215, 2.203], [3.076, 3.552, 2.203], [0.0, 3.552, 2.203], [0.0, 1.776, 2.826], [-6.152, 7.103, 2.826], [-4.614, 9.767, 2.826], [0.0, 7.103, 2.826], [-3.076, 7.103, 2.826], [1.538, 4.44, 2.826], [-1.538, 4.44, 2.826], [-0.007, 1.78, 4.719], [-6.151, 7.108, 4.709], [-4.615, 9.76, 4.713], [0.008, 7.105, 4.732], [-3.067, 7.095, 4.706], [1.528, 4.445, 4.737], [-1.547, 4.44, 4.728], [1.529, 0.894, 5.342], [-4.612, 6.23, 5.335], [-3.063, 8.862, 5.319], [-3.072, 3.558, 5.41], [-1.529, 6.215, 5.348], [3.068, 3.539, 5.341], [-0.018, 3.556, 5.358], [-4.603, 6.253, 7.211], [-3.045, 8.857, 7.193], [3.054, 3.507, 7.222], [-1.516, 6.22, 7.235], [1.515, 0.908, 7.228], [-0.029, 3.546, 7.249], [-3.075, 3.554, 7.351], [-3.066, 10.604, 7.799], [-4.618, 8.048, 7.813], [-1.477, 7.985, 7.847], [-3.077, 5.411, 7.889], [-1.527, 2.584, 7.902], [1.481, 2.675, 7.878], [-0.018, 5.318, 7.906], [-3.081, 10.29, 9.654], [-4.553, 8.377, 9.68], [-3.206, 5.91, 9.736], [-1.365, 2.114, 9.764], [-1.203, 7.85, 9.731], [1.21, 2.826, 9.772], [-0.026, 5.314, 9.818], [2.724, 2.185, 11.438], [0.309, 0.949, 11.506], [-2.52, 8.615, 11.523], [1.669, 4.803, 11.55], [-4.073, 4.556, 11.527], [-1.662, 5.87, 11.534], [-0.51, 3.462, 11.549], [-4.718, 7.08, 11.605], [-2.294, 4.029, 11.774], [-1.196, 7.494, 12.083], [1.754, 1.379, 12.646], [-3.785, 9.321, 13.567], [-6.04, 7.885, 13.631], [3.093, 4.077, 13.607], [-3.236, 6.643, 13.651], [0.98, 2.72, 13.644], [-0.655, 3.484, 13.67], [-2.379, 4.038, 13.668], [0.151, 5.283, 13.688], [-1.566, 5.928, 13.735], [-0.792, 7.921, 13.722], [0.2, 0.973, 13.825], [-1.65, 6.01, 15.706], [-2.34, 8.653, 15.66], [-0.049, 0.72, 15.641], [-0.836, 3.4, 15.672], [-4.535, 7.219, 15.672], [2.416, 2.021, 15.639], [1.685, 4.653, 15.677], [-3.736, 4.591, 15.7], [-5.281, 5.463, 15.729], [-6.029, 8.198, 15.677], [0.875, 2.889, 15.654], [0.063, 5.439, 15.715], [-4.009, 8.873, 16.013], [-0.054, 5.376, 17.74], [-0.864, 7.993, 17.72], [-6.254, 8.033, 17.664], [0.678, 2.77, 17.637], [-2.971, 6.578, 17.732], [-3.724, 9.301, 17.723], [3.173, 4.006, 17.663], [-2.161, 3.98, 17.715], [-3.816, 4.66, 17.84], [-4.697, 7.119, 17.742], [2.389, 2.194, 17.668], [1.656, 4.908, 17.894], [1.529, 4.756, 19.797], [-3.792, 4.635, 19.845], [-4.705, 7.291, 19.757], [2.273, 2.133, 19.734], [-1.417, 5.941, 19.821], [-2.337, 8.608, 19.742], [-0.003, 0.703, 19.723], [-0.679, 3.407, 19.806], [-2.116, 4.302, 20.268], [-3.161, 6.416, 20.004], [-3.734, 9.655, 19.642], [-1.373, 1.736, 20.142]]}}], "notes_on_the_results": {"notes": ["in 1 of its 4 cells the two crystals have mixed, so the interface isn't abrupt: the barrier there is that of the mixed layer found, and not of the contact's own crystal and face, and the interface energy includes the heat of that reaction, as far as this thin cell and short search let it go", "the search could add or remove atoms at the chemical potentials given, as if from a reservoir, and the interface energy includes what that gained; had the two crystals been their only source, with pure elements left over, the same cells would give 1.74 J/m², or less if those elements reacted in turn"]}, "run_times": ["structure search with the learned potential PET-MAD, 8 runs (144 to 251 atoms): 474 to 1,186 s each on 16 vCPUs (AMD EPYC, Intel Xeon).", "r²SCAN relaxation in our DFT code, 4 runs (144 to 219 atoms): 277 to 611 s each on 16 vCPUs (AMD EPYC, Intel Xeon).", "r²SCAN single point in our DFT code (144 atoms): 516 s on 16 vCPUs (AMD EPYC).", "r²SCAN single point in our DFT code, 3 runs (193 to 219 atoms): 171 to 456 s each on 16 vCPUs (AMD EPYC, Intel Xeon)."]}